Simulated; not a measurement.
{"material": "amorphous SiO₂", "defect": "interstitial Fe", "method": "These results are calculated by density functional theory, in the hybrid HSE06 unless a key names another functional. The film is modelled by 6 periodic cells, with no surface, which were chosen from 12 for a low energy, a wide gap and few dangling bonds. First the learned potential PET-MAD-S 1.6 quenched them from the melt at about 80 K/ps, with springs to keep hot anions from pairing. r²SCAN then aged each by keeping whichever of over 100 local disturbances lowered it, and r²SCAN+rVV10 relaxed it to zero stress. Plain r²SCAN then relaxed its atoms once more. Each site is a random hollow of a cell. The film only relaxes about the defect, and isn't melted or annealed with it, so an impurity that was there during growth may be bonded otherwise. The search can move the defect by a bond or more, and to another place at each charge. Our plane-wave PAW DFT code relaxed each charge at fixed volume and spin, first in r²SCAN (500 eV) from distorted starts and from the neighbouring charges' structures, and then in HSE06 (450 eV) from the best of those, at the k-point (¼, ¼, ¼), with Γ too for the band edges. Spin–orbit coupling and zero-point motion are left out. Charged cells have Kumagai and Oba's correction, and vertical levels that of Gake et al., both in our own code, with the film's dielectric constants from perturbation theory in r²SCAN, at Γ in one to three of its cells.", "known_error": "In our tests, mostly on vacancies, H and main-group guests in oxides and nitrides, a site's thermodynamic level in HSE06 moved by 0.05 eV in VASP at the same structures (root mean square), by 0.2 in a cell four times as large, and by 0.2 with 60% more starts, which moved a mean of six sites by 0.1. Most hardly moved, and a few by 1 eV or more. Those starts moved HSE06's vertical levels by 0.4 eV, and formation energies in both HSE06 and r²SCAN by 0.2, apart from two sites in Si₃N₄. Where we compared them, HSE06's gaps of such cells lay from about 1.5 eV under measured ones (SiO₂ and AlN) to about 1 over (Nb₂O₅), so whether a level near an edge is in a real film's gap isn't settled.", "check_against_measurements": "In HSE06, eleven vertical levels in amorphous oxides were 0.9 eV from measured absorption, photoemission and detrapping energies (root mean square), which misses our bar of 0.6, though an absorption also has the attraction that these leave out. The error in a change was 1.2 eV, against 2.1 for predicting none. HSE06's thermodynamic levels in two silicate glasses failed against redox potentials in melts: under 80% of pairs were in order, and changes were worse than predicting none. A melt compensates each charge and these cells don't, and the errors follow the defect's charge, by about 1 eV for each unit.", "warnings": ["Some of these results are doubtful; see the notes after them."], "definitions": "A level is the Fermi level at which two relaxed charges are equal in energy, whatever barrier lies between them. A vertical level keeps the atoms of its first charge, and has no attraction between electron and hole. Each method's edges are its own highest filled and lowest empty levels of the same cell with nothing added. They can be tail states, and they and the film's own traps can lie on the miscoordinated atoms that a fast quench leaves. U is the level at which a charge gains an electron less that at which it loses one. It is given only at sites where every carrier is on or beside the defect, and the spin on the Fe changes in both steps with no bond between anions made or broken, so its mean needn't be the difference of the mean levels. A carrier counts as spread if under about half of it lies in a sphere of 15 atoms' volume. So small a cell can't hold a shallow, hydrogen-like state. A state with no unpaired electron is spin-restricted. Each method has its own state of each charge, which is the lowest that it found, except that one with a spread carrier has to be 0.7 eV lower to count, and one with a carrier trapped elsewhere 0.5 eV. Charges that weren't tried can be lower, as the film itself can trap further carriers. A bond is any contact within 0.45 Å of the covalent radii's sum that no third atom bridges at over 80°. Formation energies have the Fermi level at the method's own valence edge, and exchange atoms with bcc Fe. They leave out what the glass itself gained, where undoing the defect shows a gain. If the Fe held all the change, its formal valence would be the charge. An atom's spin or share is that in its Voronoi cell.", "charges_tried": ["+2", "+1", "0"], "charges_left_out_as_too_large_for_the_cell": ["+4", "+3"], "site": "4 of 6", "place_angstrom": [8.8, 11.92, 6.64], "the_host_cells_atoms_by_number_of_bonds_in_r2scan": {"O": {"2": 72}, "Si": {"4": 36}}, "structure_before_relaxing_made_from_the_r2scan_host": {"lattice_angstrom": [[11.41, 0.223, 0.147], [0.223, 12.046, -0.093], [0.147, -0.094, 12.041]], "positions_angstrom": {"O1": [6.45, 6.72, 9.76], "O2": [2.23, 5.91, 9.3], "O3": [4.02, 2.93, 5.45], "O4": [10.4, 8.56, 7.47], "O5": [5.74, 7.65, 3.22], "O6": [7.11, 5.96, 4.76], "O7": [0.32, 7.21, 5.34], "O8": [8.82, 6.35, 10.98], "O9": [1.37, 2.46, 5.57], "O10": [2.19, 7.84, 0.59], "O11": [10.82, 7.59, 9.81], "O12": [8.54, 3.82, 3.38], "O13": [9.56, 9.75, 0.67], "O14": [0.62, 6.13, 2.06], "O15": [2.11, 3.49, 10.1], "O16": [2.99, 0.72, 0.73], "O17": [9.32, 1.79, 11.4], "O18": [7.53, 3.39, 10.34], "O19": [2.1, 5.39, -0.1], "O20": [8.38, 8.29, 9.2], "O21": [4.98, 0.57, 4.84], "O22": [0.73, 9.84, 1.33], "O23": [10.17, 10.09, 9.67], "O24": [11.16, 5.97, 7.54], "O25": [3.62, 11.52, 2.97], "O26": [10.0, 3.88, 6.52], "O27": [7.49, 8.54, 4.92], "O28": [10.43, 8.42, 2.69], "O29": [8.2, 3.86, 0.78], "O30": [3.13, 5.92, 2.19], "O31": [2.86, -0.24, 10.22], "O32": [2.95, 11.1, 7.57], "O33": [11.42, 5.29, 10.76], "O34": [10.65, 7.32, 0.34], "O35": [8.27, 2.16, 5.46], "O36": [7.47, 8.48, 11.68], "O37": [3.11, 10.21, 0.08], "O38": [9.35, 5.94, 2.15], "O39": [6.85, 1.59, 12.06], "O40": [8.44, 2.44, 8.03], "O41": [0.8, 11.22, 8.96], "O42": [5.89, 10.27, 3.75], "O43": [2.76, 7.3, 4.4], "O44": [5.35, 11.64, 11.32], "O45": [9.19, 6.81, 5.99], "O46": [11.1, 11.71, 11.49], "O47": [2.26, 4.69, 4.49], "O48": [6.73, 4.58, 8.16], "O49": [2.59, 4.38, 7.09], "O50": [1.54, 11.88, 5.49], "O51": [7.61, 9.15, 2.22], "O52": [5.39, 0.44, 1.81], "O53": [3.8, 2.08, 2.99], "O54": [6.28, 2.6, 3.87], "O55": [11.81, 1.99, 10.95], "O56": [10.29, 11.2, 2.79], "O57": [11.46, 3.49, 8.66], "O58": [3.84, 10.42, 5.31], "O59": [6.74, 5.4, 2.25], "O60": [1.11, 9.35, 10.81], "O61": [11.14, 1.33, 4.03], "O62": [2.44, 7.03, 6.97], "O63": [10.72, 1.42, 1.46], "O64": [1.68, 9.3, 5.96], "O65": [4.7, 5.42, 4.09], "O66": [1.8, 1.4, 8.53], "O67": [9.22, 4.8, 8.84], "O68": [4.54, 5.96, 8.07], "O69": [8.6, 1.27, 3.06], "O70": [7.46, 11.13, 0.4], "O71": [6.77, 7.05, 7.12], "O72": [10.57, 1.37, 6.57], "Si73": [7.89, 2.45, 3.93], "Si74": [8.23, 4.77, 2.11], "Si75": [3.82, 0.72, 2.11], "Si76": [6.12, 0.23, 0.39], "Si77": [1.97, 6.35, 1.17], "Si78": [8.0, 2.65, 11.69], "Si79": [2.95, 5.78, 7.85], "Si80": [3.76, 11.54, 11.54], "Si81": [0.41, 1.15, 5.37], "Si82": [2.25, 11.88, 8.77], "Si83": [7.95, 3.77, 8.85], "Si84": [1.83, 7.72, 5.65], "Si85": [2.46, 10.69, 6.08], "Si86": [10.61, 7.2, 6.61], "Si87": [1.05, 2.46, 9.49], "Si88": [10.56, 6.99, 1.92], "Si89": [4.66, 11.19, 4.19], "Si90": [10.52, 4.55, 7.9], "Si91": [2.54, 3.59, 5.66], "Si92": [7.95, 9.63, 0.71], "Si93": [9.93, 8.66, 9.0], "Si94": [10.43, 6.55, 10.97], "Si95": [10.15, 0.79, 2.86], "Si96": [11.5, 10.68, 10.33], "Si97": [10.6, 9.87, 1.92], "Si98": [6.05, 6.09, 3.54], "Si99": [10.74, 1.23, 11.89], "Si100": [1.75, 9.32, 0.18], "Si101": [3.17, 5.84, 3.8], "Si102": [6.7, 8.92, 3.54], "Si103": [7.73, 7.46, 10.43], "Si104": [1.66, 4.98, 10.49], "Si105": [4.8, 2.09, 4.31], "Si106": [9.32, 2.41, 6.65], "Si107": [7.63, 7.13, 5.74], "Si108": [6.13, 6.09, 8.27], "Fe109": [8.8, 11.92, 6.64]}}, "gap_in_hse06_ev": 7.47, "gap_in_r2scan_ev": 6.37, "levels": [{"charges": "+2/+1", "above_valence_edge_in_hse06_ev": 2.97, "below_conduction_edge_in_hse06_ev": 4.51, "above_valence_edge_in_r2scan_ev": 1.83}, {"charges": "+1/0", "above_valence_edge_in_hse06_ev": 4.47, "below_conduction_edge_in_hse06_ev": 3.01, "above_valence_edge_in_r2scan_ev": 3.64}], "vertical_levels": [{"from_charge": "+2", "to_charge": "+1", "above_valence_edge_in_hse06_ev": 4.05, "below_conduction_edge_in_hse06_ev": 3.42}, {"from_charge": "+1", "to_charge": "+2", "above_valence_edge_in_hse06_ev": 1.9, "below_conduction_edge_in_hse06_ev": 5.57}, {"from_charge": "+1", "to_charge": "0", "above_valence_edge_in_hse06_ev": 6.94, "below_conduction_edge_in_hse06_ev": 0.53}, {"from_charge": "0", "to_charge": "+1", "above_valence_edge_in_hse06_ev": 1.8, "below_conduction_edge_in_hse06_ev": 5.68}], "u_by_charge_in_hse06_ev": {"+1": 1.5}, "states_in_hse06": [{"charge": "+2", "unpaired_electrons": 4, "carriers": "on or beside the defect", "lowest_of_the_charges_tried_at_fermi_levels": "below 2.97 eV", "formation_energy_in_r2scan_ev": -1.97, "correction_included_in_hse06_ev": 2.02, "bonds_of_the_added_Fe": "O at 2.02, O at 2.03, O at 2.16, O at 2.30 Å", "atoms_with_most_spin": [{"atom": "Fe109", "spin": 3.78}], "unpaired_electrons_tried_in_either_method": [0, 2, 4], "starts": {"HSE06": 1, "r²SCAN": 14}, "largest_force_ev_per_angstrom": 0.037, "relaxed_positions_of_atoms_that_moved_over_0.15_angstrom": {"O4": [10.25, 8.48, 7.36], "O8": [8.85, 6.46, 10.83], "O11": [10.83, 7.82, 9.84], "O17": [9.46, 2.03, 11.37], "O20": [8.37, 8.57, 9.3], "O23": [10.42, 10.28, 9.12], "O26": [10.09, 3.74, 6.56], "O32": [3.11, 11.17, 7.49], "O33": [11.46, 5.43, 10.61], "O39": [7.01, 1.53, 12.02], "O41": [0.96, 11.34, 8.85], "O45": [9.19, 6.67, 5.87], "O46": [10.92, 11.75, 11.25], "O50": [1.27, 11.75, 5.76], "O55": [11.96, 1.87, 10.94], "O58": [3.69, 10.42, 5.11], "O64": [1.66, 9.27, 6.12], "O66": [2.01, 1.48, 8.55], "O72": [10.47, 1.21, 6.63], "Si82": [2.5, 11.98, 8.72], "Si96": [11.59, 10.76, 10.22], "Fe109": [11.05, 11.49, 7.45]}}, {"charge": "+1", "unpaired_electrons": 3, "carriers": "on or beside the defect", "lowest_of_the_charges_tried_at_fermi_levels": "above 2.97 eV and below 4.47 eV", "formation_energy_in_r2scan_ev": -0.14, "correction_included_in_hse06_ev": 0.58, "bonds_of_the_added_Fe": "O at 2.01, O at 2.10, O at 2.26 Å", "atoms_with_most_spin": [{"atom": "Fe109", "spin": 2.97}], "other_minima": [{"uncorrected_energy_over_this_in_hse06_ev": 0.68, "unpaired_electrons": 5}], "unpaired_electrons_tried_in_either_method": [1, 3, 5], "starts": {"HSE06": 2, "r²SCAN": 20}, "largest_force_ev_per_angstrom": 0.039, "relaxed_positions_of_atoms_that_moved_over_0.15_angstrom": {"O11": [10.81, 7.75, 9.85], "O17": [9.4, 1.93, 11.39], "O20": [8.35, 8.47, 9.28], "O23": [10.3, 10.24, 9.38], "Fe109": [10.72, 11.8, 7.8]}}, {"charge": "0", "unpaired_electrons": 4, "carriers": "on or beside the defect", "lowest_of_the_charges_tried_at_fermi_levels": "above 4.47 eV", "formation_energy_in_r2scan_ev": 3.5, "bonds_of_the_added_Fe": "O at 1.82, Si at 2.42, O at 2.42 Å", "atoms_with_most_spin": [{"atom": "Fe109", "spin": 3.77}, {"atom": "O72", "spin": 0.15, "from_the_added_atom_angstrom": 1.8, "bonds": "Si at 1.58, Fe at 1.82 Å"}], "unpaired_electrons_tried_in_either_method": [0, 2, 4], "starts": {"HSE06": 1, "r²SCAN": 18}, "largest_force_ev_per_angstrom": 0.03, "relaxed_positions_of_atoms_that_moved_over_0.15_angstrom": {"O1": [6.27, 7.14, 9.81], "O2": [2.09, 5.95, 9.15], "O4": [10.38, 8.16, 7.55], "O6": [6.89, 5.97, 4.96], "O7": [0.22, 7.09, 5.36], "O8": [8.68, 6.41, 10.73], "O10": [2.03, 7.87, 0.53], "O11": [10.77, 7.81, 10.07], "O12": [8.45, 3.76, 3.69], "O16": [3.1, 0.58, 0.62], "O17": [9.54, 2.19, 11.4], "O18": [7.46, 3.63, 10.62], "O19": [2.05, 5.49, -0.24], "O20": [8.38, 8.58, 9.28], "O22": [0.8, 9.97, 1.31], "O23": [10.38, 10.22, 9.2], "O24": [11.05, 5.48, 7.35], "O25": [3.88, 11.3, 2.81], "O26": [9.77, 3.15, 6.78], "O27": [7.63, 8.48, 4.98], "O28": [10.59, 8.41, 2.7], "O29": [8.23, 3.83, 1.06], "O31": [3.14, -0.45, 10.03], "O32": [2.88, 11.11, 7.36], "O33": [11.33, 5.38, 10.67], "O34": [10.27, 7.13, 0.46], "O35": [7.91, 1.87, 5.63], "O37": [3.19, 10.12, -0.04], "O38": [9.38, 5.88, 2.53], "O39": [7.13, 1.5, 12.01], "O40": [7.63, 2.52, 8.2], "O41": [0.91, 11.44, 9.0], "O42": [6.16, 10.33, 3.81], "O43": [2.57, 7.28, 4.27], "O44": [5.54, 11.56, 11.31], "O45": [9.1, 6.56, 6.02], "O46": [10.78, 11.79, 11.26], "O48": [6.56, 4.88, 8.5], "O49": [2.67, 4.48, 6.96], "O50": [2.12, 11.9, 4.92], "O51": [7.79, 9.07, 2.31], "O52": [5.49, 0.57, 1.74], "O53": [3.72, 1.9, 2.98], "O54": [6.22, 2.46, 3.79], "O55": [12.04, 1.84, 11.06], "O57": [11.4, 3.22, 8.8], "O58": [4.01, 10.17, 5.22], "O59": [6.77, 5.43, 2.43], "O60": [1.08, 9.53, 10.8], "O62": [2.34, 7.13, 6.88], "O64": [1.61, 9.35, 5.72], "O65": [4.59, 5.51, 4.04], "O66": [2.1, 1.45, 8.64], "O67": [9.14, 4.57, 8.85], "O68": [4.44, 6.24, 8.05], "O69": [8.67, 1.26, 3.2], "O70": [7.57, 11.12, 0.57], "O71": [6.79, 7.22, 7.23], "O72": [11.35, 0.62, 6.62], "Si73": [7.82, 2.32, 4.1], "Si74": [8.23, 4.72, 2.41], "Si75": [3.9, 0.6, 2.04], "Si78": [8.1, 2.78, 11.82], "Si79": [2.89, 5.89, 7.75], "Si80": [3.93, 11.43, 11.43], "Si81": [0.74, 0.99, 5.24], "Si82": [2.43, 11.9, 8.67], "Si83": [7.69, 3.88, 9.05], "Si84": [1.69, 7.74, 5.55], "Si85": [2.59, 10.65, 5.83], "Si86": [10.55, 6.85, 6.61], "Si87": [1.15, 2.38, 9.57], "Si89": [4.79, 11.08, 4.15], "Si90": [10.38, 4.11, 7.92], "Si92": [8.07, 9.63, 0.82], "Si94": [10.28, 6.57, 10.98], "Si96": [11.52, 10.81, 10.23], "Si101": [3.06, 5.84, 3.69], "Si102": [6.85, 8.91, 3.61], "Si103": [7.67, 7.66, 10.43], "Si104": [1.55, 5.06, 10.38], "Si106": [8.68, 1.91, 7.07], "Si108": [6.0, 6.38, 8.38], "Fe109": [10.24, 12.04, 7.61]}}], "notes_on_the_results": {"warnings": ["HSE06 often shares a hole between two O in silica, as at five of our six sites of Al there, where spin resonance finds it on one."]}}